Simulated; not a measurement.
{"formula": "Ge4TeSe3", "space_group": "R3m", "property": "surface energy and band edges", "of": {"face": "(1 0 -1 1)", "terminations": ["2 Ge, with TeSe at 0.24 Å beneath it as cut", "2 Se, with Ge at 0.17 Å beneath it as cut"]}, "method": {"name": "r²SCAN+rVV10 on a slab", "program": "dft"}, "notes": ["The slab's two sides differ, so its energy and stress are their means, and any pair of numbers is in the order of the terminations.", "The slab is bare and stoichiometric. A learned potential (PET-OMat) chose its cut.", "The values leave out spin–orbit coupling.", "The remaining notes are on the crystal's structure and ground state.", "The ground state's two gaps alone don't show whether spin–orbit coupling has inverted the bands.", "With spin–orbit coupling a gap in r²SCAN+rVV10 is usually too narrow, unless the bands are inverted, so it needn't be nearer the real one than the gap without."], "caution": "Some of these results are doubtful; see the notes after them.", "structure": {"cell": {"a": 7.955, "c": 10.702}, "sites": [["Ge", "3a", 0, 0, 0], ["Ge", "9b", 0.1599, 0.8401, 0.3338], ["Te", "3a", 0, 0, 0.5296], ["Se", "9b", 0.1672, 0.8328, 0.8763]], "relaxed_in": "r²SCAN+rVV10", "starting_structure": "an ordered model of a disordered alloy, made by putting other elements into a structure from the Materials Project or the Crystallography Open Database and relaxing it with the learned potential PET-OMat", "slab": {"atoms": 32, "thickness_A": 23.2, "surface_cell": {"a": 5.82, "b": 5.82, "gamma": 93.7}}}, "values": {"mean_surface_energy_J_per_m2": null, "ionisation_energy_eV": null, "electron_affinity_eV": null}, "ground_state": {"method": "r²SCAN+rVV10", "program": "dft", "energy_above_hull_meV_per_atom": 65, "magnetic_order": "none"}, "notes_on_the_results": {"notes": ["As cut, the slab seems to have an electric field inside, from a polar cut or from charge that passes between its sides, and it wasn't relaxed. Another termination of this face needn't have one. Such a field tilts a slab's levels, and makes its energy depend on its thickness. So its figures are unreliable, and none is given as a value.", "The cut breaks 5.9 Ge–Se (2.61 Å) and 3.0 Ge–Te (3.04 Å) bonds per nm², besides 3.0 Ge–Se (3.21 Å) contacts, for the two new faces together.", "The remaining notes are on the crystal's structure and ground state.", "In r²SCAN+rVV10, a gap as narrow as this crystal's is often half the real one, or less."], "on_the_method": {"known_error": "None applies, since it gives no value."}}, "run_times": {"this_property": ["The learned potential PET-OMat, first guess at the structure, which DFT may not use (8 atoms): 8 s on 4 vCPUs (AMD EPYC).", "The learned potential PET-OMat, screening and relaxations of candidate slabs, 5 runs (at most 128 atoms): from 45 s (1 face) to 3.8 min (12 faces) on 16 vCPUs, summing to 8.7 min.", "r²SCAN+rVV10 single point, 21 runs: from 10 s (8 atoms, 168 k-points) to 3.8 min (80 atoms, 35 k-points, cell with vacuum) on 16 vCPUs (AMD EPYC), summing to 23 min.", "r²SCAN+rVV10 single point, 5 runs: from 17 s (8 atoms, 150 k-points) to 31 s (8 atoms, 210 k-points) on 4 vCPUs (AMD EPYC), summing to 2.0 min.", "r²SCAN+rVV10 relaxation in a fixed cell, 2 runs (12 k-points, cell with vacuum, 6 steps): 43 s (24 atoms) and 43 s (40 atoms) on 16 vCPUs (AMD EPYC).", "r²SCAN+rVV10 single point with band energies (40 atoms, 20 k-points, bands at 29 k-points, cell with vacuum): 91 s on 16 vCPUs (AMD EPYC).", "r²SCAN+rVV10 single point with band energies (8 atoms, 108 k-points, bands at 1 k-point): 10 s on 4 vCPUs (AMD EPYC).", "HSE06 single point with band energies, 3 runs (8 atoms, 108 k-points, bands at 3 k-points): 34 to 50 s each on 16 vCPUs (AMD EPYC), summing to 2.2 min.", "HSE06 single point (24 atoms, 6 k-points, cell with vacuum): 8.5 min on 16 vCPUs (AMD EPYC).", "Together these used 12 vCPU-hours.", "These runs were for 9 cuts of its faces together."]}}